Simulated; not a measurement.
{"formula": "HfGeS", "space_group": "P4/nmm", "property": "surface energy and work function", "of": {"face": "(1 0 0)", "termination": "HfGeS, with HfGeS at 1.81 Å beneath it as cut"}, "method": {"name": "r²SCAN on a slab", "program": "dft", "known_error": "In our r²SCAN tests, work functions were 0.2 eV too low on average and up to 0.7 (37 faces of 16 crystals), and five elements' mean surface energies within 21% of measurement; compounds' are untested."}, "notes": ["The surface stress is rough: in our test on one face of a metal, it went from 0.8 to 1.9 N/m with the mesh and the thickness.", "The cut breaks 13.9 Hf–S (2.70 Å), 6.9 Ge–Ge (2.56 Å), 6.9 Hf–Ge (2.83 Å) and 6.9 Hf–Hf (3.62 Å) bonds per nm², for the two new faces together.", "The slab is bare and stoichiometric. A learned potential (PET-OMat) chose its cut and starting positions, from which r²SCAN relaxed it. A reconstruction may have been missed, and no other thickness was tried.", "The values leave out spin–orbit coupling."], "values": {"surface_energy_J_per_m2": 1.22, "work_function_eV": 4.44, "tensile_surface_stress_averaged_over_directions_N_per_m": 1.1, "outer_atoms_move_out_from_slab_middle_A": {"Hf": -0.4, "Ge": 0.24, "S": 0.03}}, "structure": {"origin_choice": 2, "cell": {"a": 3.617, "c": 7.965}, "sites": [["Hf", "2c", 0.25, 0.25, 0.2731], ["Ge", "2a", 0.75, 0.25, 0], ["S", "2c", 0.25, 0.25, 0.6201]], "relaxed_in": "r²SCAN", "starting_structure": "a measured one from the Crystallography Open Database", "slab": {"atoms": 24, "thickness_A": 14.5, "surface_cell": {"a": 3.62, "b": 7.96, "gamma": 90.0}}}, "ground_state": {"method": "r²SCAN", "program": "dft", "energy_above_hull_meV_per_atom": 0, "magnetic_order": "none"}, "notes_on_the_results": {"notes": ["Another cut of this face gives 1.24 J/m²."]}, "run_times": {"this_property": ["The learned potential PET-OMat, first guess at the structure, which DFT may not use (6 atoms): 10 s on 4 vCPUs (AMD EPYC).", "The learned potential PET-OMat, screening and relaxations of candidate slabs, 3 runs (at most 112 atoms): from 23 s (1 face) to 60 s (12 faces) on 16 vCPUs, summing to 1.9 min.", "r²SCAN relaxation in a fixed cell, 4 runs (cell with vacuum): from 12 s (12 atoms, 100 k-points, 4 steps) to 2.9 min (48 atoms, 30 k-points, 6 steps) on 16 vCPUs (AMD EPYC), summing to 4.2 min.", "r²SCAN single point, 4 runs: from 22 s (6 atoms, 2,025 k-points) to 49 s (6 atoms, 2,100 k-points) on 4 vCPUs (AMD EPYC), summing to 2.2 min.", "r²SCAN single point, 4 runs: from 21 s (24 atoms, 105 k-points, cell with vacuum) to 2.6 min (48 atoms, 60 k-points, cell with vacuum) on 16 vCPUs (AMD EPYC), summing to 4.1 min.", "Together these used 2.9 vCPU-hours.", "These runs were for 4 cuts of its faces together."]}}